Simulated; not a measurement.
{"fragment": "CH3N(CH)CH", "formula": "C3H5N", "face": "Mo(110)", "about": "Part of a network of reactions for the thermal atomic layer deposition of Mo on itself. The slab was cut from the crystal at rev-vdW-DF2's lattice (a = 3.149 Å), and is 6.7 Å thick, with its lowest 50% of atoms held. In rev-vdW-DF2's tests of this slab with Cl, CO and an adatom, a finer k-mesh than the energies' moved an energy of adsorption by up to 0.03 eV (1.5%), a wider cell (where the site was the same) by 0.02 eV (0.8%), and more held layers by 0.02 eV (0.9%), where the percentages are of those energies' mean size. ", "method": "Plane-wave PAW DFT. rev-vdW-DF2 made the structures and vibrations, from starts that learned potentials proposed, and r²SCAN+rVV10, optB88-vdW and RPBE are single points on those structures. optB88-vdW is close kin to rev-vdW-DF2, so their agreement shows little, and RPBE has no dispersion, so it binds large fragments too weakly. A star marks what is adsorbed. Each fragment is alone in its cell on a clean face, where a film that grows is crowded and rough. Energies are electronic, with no zero-point energy unless they say so. The slab is Mo64, with its lowest 32 atoms held, in a cell of 1.12 nm² by 25 Å, with a dipole correction. Its k-mesh is 2×2 shifted for structures and 3×3 for energies, which are extrapolated from a Gaussian smearing of 0.2 eV. Each energy had a search for lower electronic states. rev-vdW-DF2's also tested for a magnet, and the other methods have spin only where it found one. Free molecules and solids were relaxed in rev-vdW-DF2 too, in cells and meshes of their own, and each method has one cutoff for them and the slab. Atoms count as bonded within 1.22 times the sum of their covalent radii plus 0.1 Å, and hollows of different stacking aren't told apart. Wavenumbers are with the slab held still, so by the reduced mass the stretch of a bond to one of its atoms is too low, by up to about half where that atom is much the lighter.", "search": "The learned potential PET-MAD relaxed 112 starts, which were made by docking it at random sites. It then tried 64 changes to the lowest. Another learned potential relaxed 144 more starts. DFT relaxed 3 of the proposed structures.", "known_errors": ["Against 9 binding energies of H, O and small molecules on Ru, Rh and Ir, derived from measurements, the mean absolute error was 0.33 eV (29% of the mean size) in rev-vdW-DF2, 0.49 (43%) in r²SCAN+rVV10, 0.33 (29%) in optB88-vdW and 0.29 (25%) in RPBE. In rev-vdW-DF2, all of them were too strong. RPBE's error is mostly that of NH₃ and two alkanes, which it binds too weakly or not at all. In rev-vdW-DF2, 7 differences between them of over 0.2 eV (0.61 on average) were 25% off, and 100% had the right sign. So rev-vdW-DF2 missed our pass mark (0.2 eV and 25%, with differences under 50% off and 85% right in sign). Trends between faces are barely tested. No measured case had a halogen, a precursor or a large ligand, or was on Mo or a compound.", "A random 75 early fragments were searched again, about three times as hard and from another seed. In rev-vdW-DF2 that found a state over 0.1 eV lower (3% of a mean formation energy) in 6 of them, by at most 0.8 eV. The larger ones among them had had about 50 to 65 starts on PET-MAD, where later ones have 112."], "formation_energy_eV": {"reaction": "3 CH4(g) + NH3(g) → CH3N(CH)CH* + 5 H2(g)", "rev-vdW-DF2": 2.27, "r²SCAN+rVV10": 2.59, "optB88-vdW": 2.32, "RPBE": 3.82, "range": "1.55 eV, 56% of their mean size (0.32 eV without RPBE)", "signs": "agree"}, "in_rev-vdW-DF2": {"bonded": "C to 3 Mo; N to 1 Mo; C to 2 Mo", "bonds_to_the_slab_Å": {"C1–Mo(s)": [2.12, 2.33, 2.34], "N3–Mo(s)": [2.21], "C4–Mo(s)": [2.13, 2.28]}, "own_bonds_Å": {"C1–H2": 1.13, "C1–N3": 1.43, "N3–C4": 1.42, "C4–H5": 1.1, "N3–C6": 1.47, "C6–H7": 1.1, "C6–H8": 1.1, "C6–H9": 1.1}, "bader_charge_e": -1.12, "bader_charges_e": {"C1": -0.27, "H2": 0.0, "N3": -1.1, "C4": -0.19, "H5": 0.02, "C6": 0.31, "H7": 0.04, "H8": 0.04, "H9": 0.03}, "work_function_eV": {"clean": 4.84, "with_it": 4.15}, "d_band_centre_of_the_bonded_atoms_when_clean_eV": -0.21, "largest_move_of_a_slab_atom_Å": 0.14, "wavenumbers_cm-1": "121 138 193 236 289 332 352 447 568 615 645 704 820 997 1070 1093 1115 1270 1278 1393 1428 1433 2657 2918 2938 3020 3047", "poses_and_their_eV_above_it_on_the_structures_mesh": [["C to 3 Mo; N to 1 Mo; C to 2 Mo", 0.0], ["C to 3 Mo (×2); N to 1 Mo", 0.22]], "structure_Å": "C1 0.00 0.00 1.56; H2 -0.76 0.63 2.10; N3 0.00 -1.29 2.17; C4 0.97 -2.22 1.70; H5 0.99 -3.10 2.37; C6 -0.80 -1.56 3.36; H7 -1.02 -2.64 3.41; H8 -1.75 -1.00 3.30; H9 -0.24 -1.25 4.26; Mo(s) 1.32 0.79 0.09; Mo(s) -0.55 -1.73 0.07; Mo(s) -1.50 0.88 0.01; Mo(s) 2.30 -1.80 0.10"}, "run_times": ["a search for a fragment's poses with the learned potential PET-MAD (73 atoms): 354 s on 16 vCPUs (Intel Xeon).", "relaxations with a learned potential, and not DFT (73 atoms): 22 s on one shared H100.", "rev-vdW-DF2 relaxation of a slab, 4 runs (64 to 73 atoms): 29 to 88 s each on 16 vCPUs (AMD EPYC).", "rev-vdW-DF2 single point on a slab, with a search for lower electronic states, 3 runs (64 to 73 atoms): 20 to 529 s each on 16 vCPUs (AMD EPYC, Intel Xeon).", "r²SCAN+rVV10 single point on a slab, with a search for lower electronic states, 2 runs (64 to 73 atoms): 166 to 198 s each on 16 vCPUs (AMD EPYC).", "optB88-vdW single point on a slab, with a search for lower electronic states, 2 runs (64 to 73 atoms): 41 to 57 s each on 16 vCPUs (AMD EPYC).", "RPBE single point on a slab, with a search for lower electronic states, 2 runs (64 to 73 atoms): 45 to 135 s each on 16 vCPUs (AMD EPYC, Intel Xeon).", "rev-vdW-DF2 force constants of an adsorbate by finite differences in the DFT code, 2 runs (73 atoms): 426 to 474 s each on 16 vCPUs (AMD EPYC)."]}